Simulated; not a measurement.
{"formula": "Li2BaCu2P2", "space_group": "R-3m", "property": "band gap", "method": {"name": "HSE06, without phonons or spin–orbit coupling", "program": "dft", "known_error": "In our tests HSE06 closed several narrow gaps, of up to 0.3 eV, and an optical one of 0.75 eV. A zero can also be false where the real crystal has a lower symmetry."}, "values": {"band_gap_eV": 0.0}, "structure": {"cell": {"a": 4.09, "c": 25.208}, "sites": [["Li", "6c", 0, 0, 0.1394], ["Ba", "3a", 0, 0, 0], ["Cu", "6c", 0, 0, 0.4317], ["P", "6c", 0, 0, 0.2412]], "relaxed_in": "r²SCAN", "starting_structure": "a guess, made by putting other elements into another crystal's structure, and relaxing or resizing it with learned potentials"}, "ground_state": {"method": "r²SCAN", "program": "dft", "energy_above_hull_meV_per_atom": 0, "band_gap_eV": 0.0, "magnetic_order": "none"}, "notes_on_the_results": {"notes": ["The valence and conduction bands overlap, by at least 0.33 eV."]}, "run_times": {"this_property": ["HSE06 single point with band energies (7 atoms, 196 k-points, bands at 1 k-point): 9 s on 16 vCPUs (AMD EPYC)."]}}